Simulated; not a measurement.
{"material": "amorphous SiO₂/largely crystalline HfO₂ with an oxide layer of 50% Nb and 50% Sn", "family": "dipole layers between amorphous silica and largely crystalline hafnia", "design": {"dopant": "Sn", "codopant": "Nb", "share": 50}, "added_cations_1e14_per_cm2": {"Nb": 3.63, "Sn": 3.63}, "method": "Learned potentials made this structure. NEP89 quenched the two films, and PET-MAD relaxed them, and then, with every mass set to 25 u, melted the middle of the stack at 5000 K, held it at 3200 K for 4.5 ps, cooled it to 1400 K in 9 ps and then to 100 K, and relaxed it. r²SCAN at 500 eV (PAW, Γ point, dipole correction) then relaxed it for up to 12 steps, towards 0.12 eV/Å. Atoms tagged 0 stayed where the potentials put them, and those tagged 2 moved as one body. The undoped stacks' and crystalline oxides' values were calculated beforehand in the DFT code, with the same PAW files. A threshold shift is the vacuum step of a blank, which is the same stack with a layer of HfO₂, less this stack's.", "check_against_measurements": "This method missed its check: for six elements, differences between mean shifts were 0.32 V off, where 0.25 was allowed and predicting no change gives 0.44. That supports a large change's direction, and not its size. The other quantities are unchecked. No measured shift was compared for Nb. No measured shift was compared for Sn.", "limits": "There is no silicon channel, gate metal or fixed charge, and the layer was put at the interface by hand. The potentials have no explicit long-range electrostatics. PET-MAD's energies favour large dipoles more than r²SCAN's do, so it probably exaggerates differences between layers. The slab's free faces can set its gap. The melt's height is fixed by an assumed volume for each oxide, which the added thickness mostly repeats.", "note": "This is one small glass. Its step scatters from glass to glass by 0.6 to 1.2 V, depending on the layer, so only the mean of many is a prediction. A state's shares are as the DFT code divides it among the atoms, and another division would give other shares.", "zero_of_the_shifts": "The blank only adds HfO₂ to HfO₂, which should shift nothing, yet its vacuum step lies 0.26 ± 0.05 V from that of the stack with no layer, for an unknown cause. So the zero of these shifts is unsure by about that much, and those from the blank were mostly more negative than the measured ones. This layer's mean shift is negative from the blank and positive from the stack with no layer, so the calculation doesn't show which way it moves a threshold.", "threshold_shift_of_all_cells_V": {"mean": -0.095, "standard_error": 0.073, "cells": 119, "mean_from_the_stack_with_no_layer": 0.182}, "r2SCAN": {"vacuum_step_hafnia_less_silica_eV": -1.762, "slab_gap_eV": 3.418, "highest_filled_state_shares": {"O": 0.96, "Si": 0.0, "Hf": 0.02, "Nb": 0.0, "Sn": 0.01}, "lowest_empty_state_shares": {"O": 0.32, "Si": 0.0, "Hf": 0.06, "Nb": 0.6, "Sn": 0.02}, "threshold_shift_V": 0.136, "largest_force_left_eV_per_angstrom": 0.107, "dopants": {"Nb": {"effective_coordination_number": 4.55, "oxygen_bond_angstrom": 1.914, "share_of_its_oxygens_on_Si": 0.05, "share_of_its_oxygens_on_Hf": 0.7}, "Sn": {"effective_coordination_number": 5.14, "oxygen_bond_angstrom": 2.037, "share_of_its_oxygens_on_Si": 0.21, "share_of_its_oxygens_on_Hf": 0.58}}, "Si_O_Si_bridges": 45, "oxygens_on_one_Si": 7, "O_O_bonds": 0}, "structure_from_the_learned_potentials": {"cell_angstrom": [10.5, 10.5, 30.0], "elements": "O Si O O O O O O O O O O O Si Si Si O O Si Si O O O O Si Si O Si Si O Si O Si O O O O Si O Si Si O O O Si O O O O O Si O O O O O O O Si O Si O Si O O Si Si Si Si O O O O Hf O O O Hf O O O Hf O O Hf O O Hf Hf O O Hf O O O O Hf O O O O Hf Hf O Hf O Hf Hf O Hf O O O Hf O O Hf O O Hf O O O Hf Hf O Hf O O O O Hf Hf O O Hf O O O O O Hf O O Nb Sn Sn O O O O O Sn O O Sn O Nb O Nb O O O O O Nb O O O O", "tags": "10011000111011110011001000001110011011000111110101101001111000011100110012112122211122112221111112212122222121121222112122112111221221122111222111111111111111111111111111", "positions_angstrom": [[7.81, 8.714, 12.702], [8.002, 7.991, 6.255], [7.133, 3.147, 7.626], [7.972, 6.485, 9.586], [1.216, 5.728, 10.684], [8.863, 3.274, 5.718], [6.727, 7.056, 5.868], [1.797, 2.548, 8.705], [0.144, 4.748, 12.938], [5.371, 4.544, 12.932], [3.565, 5.65, 11.213], [3.029, 1.208, 6.791], [10.296, 9.468, 12.283], [9.154, 8.357, 11.864], [2.195, 2.033, 12.891], [5.02, 5.691, 11.856], [7.755, 9.486, 5.593], [6.931, 1.698, 5.369], [6.934, 4.254, 13.276], [4.799, 0.158, 12.352], [6.109, 5.636, 8.001], [7.339, 0.576, 7.729], [0.046, 3.406, 10.524], [2.779, 5.827, 8.606], [5.842, 5.8, 6.414], [6.678, 1.872, 8.496], [9.803, 2.257, 8.174], [6.895, 0.259, 6.171], [4.297, 8.83, 9.709], [3.979, 7.876, 17.322], [0.903, 4.37, 11.527], [10.271, 7.116, 8.386], [10.006, 3.238, 6.855], [2.941, 7.951, 10.041], [7.614, 3.292, 12.176], [5.298, 10.439, 6.173], [5.993, 5.386, 10.606], [7.392, 1.824, 11.571], [10.113, 4.796, 7.301], [2.876, 5.554, 7.007], [8.895, 7.682, 9.044], [7.168, 1.982, 9.988], [8.732, 0.982, 11.853], [4.576, 9.822, 10.965], [9.472, 5.91, 13.468], [0.79, 1.286, 12.646], [8.03, 8.326, 7.84], [2.162, 3.424, 12.04], [1.516, 6.285, 6.422], [3.479, 1.094, 12.616], [10.263, 0.496, 11.704], [4.183, 9.732, 8.338], [6.079, 1.131, 12.182], [0.881, 2.665, 6.206], [4.234, 6.1, 6.283], [9.057, 8.706, 10.265], [0.254, 8.134, 16.985], [5.104, 9.708, 13.636], [2.61, 6.346, 10.118], [3.01, 3.944, 6.813], [10.464, 6.344, 6.962], [6.355, 4.455, 5.599], [4.367, 0.51, 7.376], [5.176, 7.131, 12.54], [0.261, 0.802, 10.17], [6.378, 6.367, 9.403], [2.219, 2.569, 7.125], [7.271, 3.165, 6.013], [0.353, 2.245, 9.421], [5.525, 7.764, 9.506], [9.401, 7.14, 5.956], [5.075, 1.674, 8.279], [3.97, 10.067, 20.246], [9.134, 10.045, 24.203], [9.683, 2.243, 15.63], [7.41, 9.931, 20.842], [5.634, 8.582, 22.81], [5.429, 6.062, 20.425], [2.134, 0.804, 22.623], [2.135, 3.33, 22.811], [7.385, 0.838, 24.579], [7.492, 8.582, 19.397], [2.284, 4.508, 18.765], [7.366, 7.088, 20.97], [7.384, 7.463, 23.1], [3.883, 6.089, 24.571], [7.031, 4.795, 17.351], [2.101, 0.555, 20.519], [2.135, 10.047, 24.204], [3.886, 8.897, 24.631], [9.132, 0.799, 22.62], [5.666, 0.62, 20.48], [7.467, 1.966, 20.816], [0.34, 9.898, 20.505], [3.824, 7.212, 20.924], [5.914, 4.168, 20.041], [9.11, 0.808, 16.987], [3.885, 0.839, 24.574], [2.135, 8.58, 22.812], [9.415, 2.06, 18.928], [5.635, 6.056, 22.618], [7.283, 3.06, 19.073], [3.884, 2.214, 23.104], [9.134, 3.325, 22.815], [5.635, 4.798, 24.2], [7.381, 3.649, 24.63], [3.883, 7.465, 23.101], [0.437, 8.487, 18.985], [7.383, 8.897, 24.626], [8.299, 3.717, 16.089], [8.903, 9.83, 15.608], [0.386, 3.646, 24.63], [5.48, 1.974, 18.967], [5.635, 10.048, 24.203], [9.136, 8.576, 22.812], [0.382, 6.087, 24.58], [9.251, 0.696, 20.507], [2.165, 9.612, 18.828], [9.138, 6.048, 22.619], [2.15, 5.91, 20.506], [2.129, 6.053, 22.621], [3.885, 3.648, 24.629], [0.385, 1.868, 21.04], [0.718, 3.941, 15.447], [0.384, 7.46, 23.105], [6.509, 7.41, 15.597], [3.972, 3.363, 19.522], [3.684, 4.674, 20.971], [0.385, 8.896, 24.631], [7.384, 6.09, 24.571], [9.965, 7.284, 14.368], [2.134, 4.797, 24.203], [7.383, 2.212, 23.105], [0.46, 7.236, 20.954], [3.971, 1.945, 21.047], [0.385, 2.211, 23.104], [5.634, 3.331, 22.809], [1.802, 6.983, 18.784], [3.666, 0.286, 16.882], [8.366, 4.636, 19.816], [5.637, 0.805, 22.622], [9.135, 4.796, 24.203], [0.382, 0.836, 24.575], [10.077, 4.244, 17.296], [3.979, 9.511, 18.193], [2.85, 6.004, 17.331], [6.286, 8.132, 13.754], [2.24, 2.046, 19.234], [8.921, 9.894, 18.681], [0.494, 0.369, 17.265], [6.241, 7.128, 18.719], [1.438, 9.882, 14.91], [1.955, 0.982, 16.066], [9.17, 7.289, 19.146], [9.453, 4.953, 14.943], [0.628, 3.26, 18.716], [0.332, 4.753, 20.335], [9.298, 5.97, 20.548], [1.704, 5.562, 15.828], [10.441, 8.811, 15.332], [6.95, 3.541, 14.7], [1.645, 2.799, 16.878], [5.889, 9.76, 18.702], [2.09, 2.403, 14.497], [7.56, 2.156, 17.237], [5.858, 6.23, 16.983], [7.795, 5.657, 13.284], [4.475, 5.479, 18.534], [4.456, 5.551, 16.056], [9.589, 6.83, 12.045]]}, "structure_after_r2SCAN": {"cell_angstrom": [10.5, 10.5, 30.0], "elements": "O Si O O O O O O O O O O O Si Si Si O O Si Si O O O O Si Si O Si Si O Si O Si O O O O Si O Si Si O O O Si O O O O O Si O O O O O O O Si O Si O Si O O Si Si Si Si O O O O Hf O O O Hf O O O Hf O O Hf O O Hf Hf O O Hf O O O O Hf O O O O Hf Hf O Hf O Hf Hf O Hf O O O Hf O O Hf O O Hf O O O Hf Hf O Hf O O O O Hf Hf O O Hf O O O O O Hf O O Nb Sn Sn O O O O O Sn O O Sn O Nb O Nb O O O O O Nb O O O O", "tags": "10011000111011110011001000001110011011000111110101101001111000011100110012112122211122112221111112212122222121121222112122112111221221122111222111111111111111111111111111", "positions_angstrom": [[7.814, 8.79, 12.634], [8.002, 7.991, 6.255], [7.133, 3.147, 7.626], [7.966, 6.505, 9.608], [1.223, 5.766, 10.648], [8.863, 3.274, 5.718], [6.727, 7.056, 5.868], [1.797, 2.548, 8.705], [0.18, 4.833, 12.895], [5.408, 4.614, 12.966], [3.566, 5.712, 11.239], [3.029, 1.208, 6.791], [10.295, 9.541, 12.311], [9.166, 8.425, 11.818], [2.206, 2.11, 12.867], [5.028, 5.738, 11.873], [7.755, 9.486, 5.593], [6.931, 1.698, 5.369], [6.983, 4.333, 13.27], [4.793, 0.218, 12.323], [6.109, 5.636, 8.001], [7.339, 0.576, 7.729], [0.03, 3.443, 10.5], [2.779, 5.827, 8.606], [5.842, 5.8, 6.414], [6.678, 1.872, 8.496], [9.803, 2.257, 8.174], [6.895, 0.259, 6.171], [4.309, 8.849, 9.707], [4.191, 8.174, 17.301], [0.905, 4.412, 11.48], [10.271, 7.116, 8.386], [10.006, 3.238, 6.855], [2.949, 7.98, 10.029], [7.614, 3.35, 12.163], [5.298, 10.439, 6.173], [5.98, 5.41, 10.613], [7.389, 1.88, 11.569], [10.113, 4.796, 7.301], [2.876, 5.554, 7.007], [8.895, 7.682, 9.044], [7.179, 1.996, 9.984], [8.731, 1.045, 11.88], [4.598, 9.855, 10.952], [9.524, 6.018, 13.401], [0.779, 1.379, 12.677], [8.03, 8.326, 7.84], [2.167, 3.47, 11.975], [1.516, 6.285, 6.422], [3.467, 1.148, 12.568], [10.263, 0.58, 11.729], [4.183, 9.732, 8.338], [6.07, 1.199, 12.179], [0.881, 2.665, 6.206], [4.234, 6.1, 6.283], [9.084, 8.759, 10.224], [0.357, 8.31, 16.697], [5.09, 9.782, 13.62], [2.624, 6.376, 10.109], [3.01, 3.944, 6.813], [10.464, 6.344, 6.962], [6.355, 4.455, 5.599], [4.367, 0.51, 7.376], [5.194, 7.183, 12.552], [0.271, 0.843, 10.2], [6.374, 6.378, 9.4], [2.219, 2.569, 7.125], [7.271, 3.165, 6.013], [0.351, 2.268, 9.415], [5.531, 7.779, 9.508], [9.401, 7.14, 5.956], [5.075, 1.674, 8.279], [4.208, 10.373, 20.206], [9.37, 10.318, 24.192], [9.849, 2.462, 15.628], [7.651, 10.238, 20.811], [5.87, 8.854, 22.798], [5.646, 6.368, 20.417], [2.37, 1.077, 22.612], [2.371, 3.603, 22.8], [7.621, 1.112, 24.568], [7.721, 8.863, 19.386], [2.5, 4.804, 18.687], [7.605, 7.389, 20.952], [7.619, 7.736, 23.088], [4.118, 6.362, 24.559], [7.193, 5.042, 17.327], [2.32, 0.822, 20.498], [2.37, 10.32, 24.193], [4.121, 9.17, 24.619], [9.368, 1.072, 22.609], [5.891, 0.929, 20.46], [7.693, 2.279, 20.804], [0.544, 10.194, 20.351], [4.049, 7.532, 20.891], [6.116, 4.478, 20.024], [9.253, 1.049, 16.934], [4.12, 1.112, 24.563], [2.37, 8.853, 22.801], [9.662, 2.32, 18.906], [5.871, 6.329, 22.607], [7.506, 3.389, 19.088], [4.12, 2.487, 23.092], [9.37, 3.598, 22.803], [5.87, 5.071, 24.188], [7.617, 3.922, 24.618], [4.119, 7.738, 23.09], [0.608, 9.031, 18.574], [7.619, 9.17, 24.615], [8.431, 3.95, 16.071], [9.044, 10.107, 15.507], [0.621, 3.919, 24.618], [5.697, 2.291, 18.955], [5.871, 10.321, 24.192], [9.372, 8.849, 22.8], [0.617, 6.36, 24.568], [9.482, 0.986, 20.499], [2.446, 9.892, 18.781], [9.374, 6.322, 22.607], [2.355, 6.286, 20.448], [2.364, 6.326, 22.609], [4.121, 3.921, 24.618], [0.609, 2.136, 21.042], [0.868, 4.162, 15.419], [0.62, 7.732, 23.093], [6.657, 7.621, 15.565], [4.174, 3.666, 19.525], [3.878, 5.001, 20.933], [0.621, 9.169, 24.62], [7.62, 6.363, 24.56], [9.995, 7.442, 14.235], [2.37, 5.07, 24.191], [7.619, 2.485, 23.094], [0.694, 7.444, 21.031], [4.206, 2.243, 21.035], [0.62, 2.484, 23.092], [5.87, 3.604, 22.798], [1.893, 7.332, 18.683], [3.851, 0.565, 16.792], [8.597, 4.979, 19.791], [5.873, 1.078, 22.611], [9.37, 5.069, 24.192], [0.618, 1.11, 24.564], [10.254, 4.494, 17.254], [4.244, 9.827, 18.136], [2.992, 6.316, 17.295], [6.303, 8.236, 13.71], [2.44, 2.346, 19.245], [9.083, 10.177, 18.577], [0.662, 0.435, 17.312], [6.488, 7.409, 18.692], [1.54, 10.126, 14.838], [2.083, 1.157, 16.054], [9.468, 7.686, 19.16], [9.579, 5.149, 14.919], [0.826, 3.567, 18.698], [0.563, 5.056, 20.262], [9.56, 6.32, 20.525], [1.892, 5.756, 15.785], [10.502, 9.036, 15.068], [7.074, 3.661, 14.716], [1.746, 2.959, 16.855], [6.124, 10.067, 18.671], [2.168, 2.544, 14.458], [7.761, 2.394, 17.273], [6.006, 6.49, 16.994], [7.851, 5.73, 13.253], [4.654, 5.853, 18.531], [4.595, 5.812, 16.066], [9.609, 6.898, 11.959]]}, "run_times": ["melt and quench of 2 cells with the learned potential PET-MAD, 64 runs (170 atoms): 2,131 to 8,545 s each on 4 vCPUs (AMD EPYC, Intel Xeon).", "r²SCAN relaxation, 128 runs (170 atoms): 104 to 881 s each on 16 vCPUs (AMD EPYC, Intel Xeon).", "HSE06 single point, 3 runs (170 atoms): 659 to 1,040 s each on 16 vCPUs (AMD EPYC, Intel Xeon)."]}